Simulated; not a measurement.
{"formula": "Tl3AgU2Te6", "space_group": "C2/m", "property": "magnetic ground state among collinear orders", "method": {"name": "r²SCAN+rVV10", "program": "dft", "known_error": "On compounds of Ce, Yb and the actinides in our tests, it told rightly whether a magnet has a net moment or is an antiferromagnet in 29 of 41, and gave moments to 30 of 43 that have no magnetic order. Its competing phases and elements may have used any of our builds. Put on one zero, their energies agreed within 0.13 meV per atom in nine of ten, but about one magnetic run in fifty ended in another state."}, "notes": ["The moments are spins alone, and a site's is that within a sphere whose radius is about 0.4 of its atom's shortest bond.", "A label such as Te1 counts that element's sites, in the structure's order.", "The values with spin–orbit coupling rest on a further run, with no atom moved and the spins started along c. All the others leave it out. A small change in an actinide's spin doesn't show that the coupling matters little.", "The polarisation is averaged over about 0.1 eV.", "A partly filled 5f shell has several states in r²SCAN, and a calculation can end in one that is up to 0.1 eV per atom above the lowest, with another gap and another ranking of the magnetic orders. In our tests, r²SCAN's volumes for metals with moments on uranium ran from 4% too small to 7% too large.", "The moments on uranium are the spins alone, without the orbital moment, which opposes the spin and is usually as large or larger. The real moments on uranium, and their order, may be quite different, and in many such metals they vanish.", "r²SCAN+rVV10 can give a metal moments that are too large, or that the real one lacks, and can choose the wrong order."], "caution": "Some of these results are doubtful; see the notes after them.", "structure": {"cell": {"a": 7.556, "b": 13.12, "c": 8.513, "beta": 106.96}, "sites": [["Tl", "2a", 0, 0, 0], ["Tl", "4g", 0, 0.3351, 0], ["Ag", "2d", 0, 0.5, 0.5], ["U", "4h", 0, 0.1665, 0.5], ["Te", "4i", 0.2344, 0, 0.7111], ["Te", "8j", 0.2421, 0.3293, 0.7186]], "relaxed_in": "r²SCAN+rVV10", "starting_structure": "a calculated one from the Alexandria database"}, "values": {"magnetic_order": "ferromagnetic", "kind_of_order_is_decided_in_this_method": false, "net_moment_μB_per_formula_unit": 4.0, "magnetisation_T": 0.12, "site_moments_μB": {"U": 2.22, "Te1": -0.1, "Te2": -0.1}, "spin_polarisation_at_fermi_level_percent": 99, "whole_band_gap_of_the_insulating_spin_eV": 1.3, "with_spin_orbit": {"sizes_of_spin_moments_μB": {"U": 2.06}, "net_spin_moment_μB_per_formula_unit": 3.85}, "without_it_on_the_same_k_points": {"sizes_of_spin_moments_μB": {"U": 2.22}, "net_spin_moment_μB_per_formula_unit": 4.0}, "list_of_orders": [{"order": "spins opposed in 1/3 of the U–U pairs at 4.37 Å and none at 8.51 Å", "energy_meV_per_magnetic_atom": -66}, {"order": "spins opposed in 1/3 of the U–U pairs at 4.37 Å and all at 8.51 Å", "energy_meV_per_magnetic_atom": -65}, {"order": "spins opposed in all of the U–U pairs at 4.37 Å and none at 8.51 Å", "energy_meV_per_magnetic_atom": -11.8}, {"order": "spins opposed in 2/3 of the U–U pairs at 4.37 Å and none at 8.51 Å", "energy_meV_per_magnetic_atom": -7.0}, {"order": "parallel spins", "energy_meV_per_magnetic_atom": 0}]}, "ground_state": {"method": "r²SCAN+rVV10", "program": "dft", "energy_above_hull_meV_per_atom": 46}, "notes_on_the_results": {"notes": ["By their coarse meshes of k-points, the list's energies can be several meV off.", "The magnetic order is undecided, since the states that were compared may fill their orbitals differently. The values are for the one that ends lowest.", "This is the lowest state found from 13 collinear starts. The list's distances and energies, per U, are from rougher runs with fewer k-points, on the structure relaxed from parallel spins. With the two compared states relaxed and with the full k-points, the best other state lies 4.9 meV per U higher. The gap depends on the magnetic order: on the k-points of the final runs in r²SCAN+rVV10, an order with opposed spins at +4.9 meV per U has a gap of about 0.3 eV, where the given order has none. The list leaves out further states, from −58 up.", "The rougher runs and the final ones disagree by far more than their k-points explain, so they probably reached different fillings of the orbitals. So the differences from parallel spins in the list aren't couplings of the spins, and the order is in doubt.", "It is a half-metal, with its gap in the minority spin. DFT can miss strong correlation in the 5f bands of uranium, so the real states at the Fermi level may be quite different.", "The ground state's bands, in r²SCAN+rVV10, touch or overlap only slightly, and that functional can close a real gap."]}}